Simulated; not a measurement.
{"formula": "AuSc6Se5", "space_group": "C2/m", "property": "Bader charges", "method": {"name": "r²SCAN, with Bader's analysis of the density", "program": "our DFT code", "known_error": "In our tests on over 100 crystals, our DFT code's and VASP's mean charges of an element differed by 0.01 e in the median, and by about 0.3 e at most, in perchlorates, where our DFT code's match a calculation with all the electrons."}, "notes": ["A Bader charge is not an oxidation state: in a salt it's usually smaller, and in an alloy it also counts how the atoms share the space.", "Our own script averages the atoms' charges, and gives any maximum of the density on a bond between two like atoms of a non-metal or metalloid to those atoms.", "Electrons between the atoms, as in an electride, count as an atom's unless the density has a maximum there.", "The values leave out spin–orbit coupling."], "structure": {"cell": {"a": 6.734, "b": 11.65, "c": 6.723, "beta": 109.38}, "sites": [["Au", "2a", 0, 0, 0], ["Sc", "4i", 0.2447, 0, 0.7544], ["Sc", "8j", 0.2444, 0.1637, 0.2439], ["Se", "2d", 0, 0.5, 0.5], ["Se", "4g", 0, 0.3343, 0], ["Se", "4h", 0, 0.1704, 0.5]], "relaxed_in": "r²SCAN", "starting_structure": "a calculated one from the Alexandria database"}, "values": {"mean_charges_e": {"Au": -2.26, "Sc": 1.62, "Se": -1.5}, "mean_basin_volumes_Å3": {"Au": 33.2, "Sc": 11.4, "Se": 29.5}}, "ground_state": {"method": "r²SCAN", "program": "our DFT code", "energy_above_hull_meV_per_atom": 11, "magnetic_order": "none"}, "run_times": {"this_property": ["Our DFT code, r²SCAN single point with Bader charges (12 atoms, 360 k-points): 12 s on 16 vCPUs (AMD EPYC)."]}}